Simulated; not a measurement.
{"formula": "CoSb2F12", "space_group": "P-1", "property": "one free layer's structure and bands, and the energy to peel it off the crystal", "method": {"name": "r²SCAN+U+rVV10 (U = 2.3 eV on Co), with HSE06 for the gap that is marked so", "program": "dft", "known_error": "Layers with moments or a Hubbard U are all but untested against measurement, and in our tests of r²SCAN+rVV10 on others its exfoliation energies lay within the wide scatter of measurements for three crystals and 35% under the one measurement for a fourth, the gaps of 11 monolayers were on average a fifth narrower than tunnelling spectra give on a substrate (which itself narrows them), and the ionisation energies of three dichalcogenides were within 0.15 eV of the usual values on a substrate, so that with the narrow gaps their affinities came out 0.4 to 0.6 eV too large, while wide-gap BN's ionisation energy was 1.5 eV too small. Those tests were all without HSE06."}, "notes": ["The gap is called direct or indirect in the zone of the layer's magnetic cell.", "The layer's gap and levels depend on the Hubbard U, and on the program: in our tests on three such layers, two programs' gaps differed by 0.03 to 0.5 eV.", "The layer's other figures leave out spin–orbit coupling.", "The free layer keeps the order of spins that it has within the crystal, and no other was tried.", "The shortest contact between the crystal's layers is F–F.", "The layer was relaxed with about 14 Å of vacuum between its images, keeping its symmetry, and wasn't tested for distortions or unstable vibrations. Its cell is converged to about 0.3% by its stress, with any steps made between relaxations in fixed cells.", "The space group and the ground state are the bulk crystal's, as are the sizes of the errors in the later notes, though their warnings about the method hold for the layer too.", "The remaining notes are on the crystal's structure and ground state.", "In our tests on five chlorides and bromides, the gap in r²SCAN with a U was up to 1.5 eV too narrow. We have tested no fluoride, whose gap may be several eV too narrow.", "r²SCAN+U+rVV10 can choose the wrong magnetic order, or give one to a crystal that really has none."], "caution": "Some of these results are doubtful; see the notes after them.", "structure": {"free_layer": {"layer_group_in_its_standard_setting": "p-1", "cell": {"a": 4.939, "b": 9.533, "gamma": 90.16}, "columns": ["element", "x", "y", "height_Å", "moment_within_its_sphere_μB"], "atoms": [["Co", 0.25, 0.25, 0.0, -2.66], ["Co", 0.75, 0.75, 0.0, 2.66], ["Sb", 0.2639, 0.9341, -2.184, 0.0], ["Sb", 0.7639, 0.4341, -2.184, 0.0], ["Sb", 0.2361, 0.5659, 2.184, 0.0], ["Sb", 0.7361, 0.0659, 2.184, 0.0], ["F", 0.0821, 0.9993, -3.671, 0.0], ["F", 0.5821, 0.4994, -3.671, 0.0], ["F", 0.4143, 0.7794, -3.026, 0.0], ["F", 0.9143, 0.2794, -3.026, 0.0], ["F", 0.0698, 0.5472, -2.363, 0.0], ["F", 0.5698, 0.0472, -2.363, 0.0], ["F", 0.4474, 0.3272, -1.638, -0.02], ["F", 0.9474, 0.8272, -1.638, 0.02], ["F", 0.1121, 0.0814, -1.061, -0.02], ["F", 0.6121, 0.5814, -1.061, 0.02], ["F", 0.4155, 0.8628, -0.505, 0.02], ["F", 0.9155, 0.3628, -0.505, -0.02], ["F", 0.0845, 0.6372, 0.505, 0.02], ["F", 0.5845, 0.1372, 0.505, -0.02], ["F", 0.3879, 0.4186, 1.061, -0.02], ["F", 0.8879, 0.9186, 1.061, 0.02], ["F", 0.0526, 0.1728, 1.638, -0.02], ["F", 0.5526, 0.6728, 1.638, 0.02], ["F", 0.4302, 0.9528, 2.363, 0.0], ["F", 0.9302, 0.4528, 2.363, 0.0], ["F", 0.0857, 0.7206, 3.026, 0.0], ["F", 0.5857, 0.2206, 3.026, 0.0], ["F", 0.4179, 0.5007, 3.671, 0.0], ["F", 0.9179, 0.0006, 3.671, 0.0]], "relaxed_in": "r²SCAN+U+rVV10 (U = 2.3 eV on Co)"}, "bulk_crystal": {"cell": {"a": 4.948, "b": 5.365, "c": 8.515, "alpha": 74.48, "beta": 89.87, "gamma": 62.85}, "sites": [["Co", "1a", 0, 0, 0], ["Sb", "2i", 0.2616, 0.5109, 0.7323], ["F", "2i", 0.0354, 0.2583, 0.4499], ["F", "2i", -0.0016, 0.7318, 0.8698], ["F", "2i", 0.0683, 0.2626, 0.7987], ["F", "2i", 0.463, 0.7441, 0.061], ["F", "2i", 0.453, 0.7439, 0.7138], ["F", "2i", 0.4606, 0.7458, 0.3699]], "relaxed_in": "r²SCAN+U+rVV10 (U = 2.3 eV on Co)", "starting_structure": "a guess, made by putting other elements into another crystal's structure, and relaxing or resizing it with learned potentials"}}, "values": {"exfoliation_energy_meV_per_Å2": 18.3, "exfoliation_energy_meV_per_atom": 29, "layer_band_gap_eV": 3.96, "layer_gap_is_direct": true, "layer_valence_top_at": "Γ", "layer_conduction_bottom_at": "Γ", "layer_band_gap_hse06_eV": 4.85, "layer_band_gap_with_spin_orbit_eV": 3.96, "layer_ionisation_energy_eV": 9.6, "layer_electron_affinity_eV": 5.64, "layer_magnetic_order": "antiferromagnetic", "layer_thickness_between_outermost_nuclei_Å": 7.34, "layer_strain_when_freed_percent": {"least": -0.3, "greatest": 0.0}, "layer_spacing_in_the_crystal_Å": 8.12, "shortest_contact_between_layers_Å": 2.82}, "ground_state": {"method": "r²SCAN+U+rVV10", "program": "dft", "energy_above_hull_meV_per_atom": 0, "magnetic_order": "antiferromagnetic"}, "notes_on_the_results": {"notes": ["Where the edges lie is less sure than the gap, since other valleys may come close.", "In HSE06, by the DFT code, at the same positions and without spin–orbit coupling, the layer's gap is 4.85 eV. The crystal's gap in HSE06 is 4.61 eV.", "In the DFT code's r²SCAN+U+rVV10, the layer's gap is 3.96 eV with spin–orbit coupling and 3.96 eV without. The run with the coupling was started with the spins along the layer's normal.", "The cell given is the layer's magnetic one, with 2 times the area of its chemical cell.", "Its electrons with a Hubbard U keep the orbitals that they fill in the crystal."]}, "run_times": {"this_property": ["r²SCAN+U+rVV10 single point, 9 runs (30 atoms, spin-polarised): from 17 s (60 k-points) to 46 s (15 k-points, cell with vacuum) on 16 vCPUs (AMD EPYC), summing to 4.0 min.", "r²SCAN+U+rVV10 relaxation in a fixed cell, 5 runs (30 atoms, 15 k-points, spin-polarised, cell with vacuum, 5 steps): 62 to 71 s each on 16 vCPUs (AMD EPYC), summing to 5.5 min.", "r²SCAN+U+rVV10 single point with band energies, 5 runs (30 atoms, spin-polarised, cell with vacuum): from 27 s (8 k-points, bands at 11 k-points) to 3.0 min (15 k-points, bands at 62 k-points) on 16 vCPUs, summing to 7.2 min.", "HSE06 single point with band energies (30 atoms, 6 k-points, bands at 2 k-points, spin-polarised, cell with vacuum): 1.7 min on 32 vCPUs (AMD EPYC).", "HSE06 single point with band energies (30 atoms, 16 k-points, bands at 1 k-point, spin-polarised): 71 s on 16 vCPUs (AMD EPYC).", "r²SCAN+U+rVV10+SOC single point with band energies (30 atoms, 8 k-points, bands at 11 k-points, cell with vacuum): 7.5 min on 16 vCPUs (AMD EPYC).", "Together these used 7.6 vCPU-hours."]}}